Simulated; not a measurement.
{"formula": "Bi17W3O34", "space_group": "P1", "property": "effective masses", "method": {"name": "r²SCAN+U without spin–orbit coupling or phonons, as the bare bands' conductivity masses, averaged over each edge's carriers at 300 K", "program": "The DFT code and BoltzTraP2 26.3.1"}, "notes": ["A carrier's mass is the harmonic mean over directions.", "The distance to the next band is the least at one k-point, among the states within 0.1 eV of the edge.", "A density-of-states mass is that of one band with both spins which would hold as many carriers.", "Spin–orbit coupling on its heavy atoms can change the masses markedly.", "The moments are held in their order, which a real crystal may have lost at 300 K. Another order, even of nearly the same energy, can halve or double a heavy mass.", "Values are capped at 50 mₑ. A heavier mass is only rough, and the interpolation's noise can make it far too light.", "These masses can depend strongly on the U, and with the same U two codes differed by a quarter in one of our tests. Real carriers in such a crystal may hop as small polarons, which are left out.", "Coordinates of k are in the reciprocal axes of the conventional cell.", "The remaining notes are on the crystal's structure and ground state.", "The gap in r²SCAN+U may be too narrow, but a U on Mo or W can also open a gap in a crystal that is really a metal.", "The magnetic orders were compared without spin–orbit coupling, which is strong on W, and can change which is lowest.", "r²SCAN+U can choose the wrong magnetic order, or give one to a crystal that really has none.", "A U can give moments to a compound with one d electron that really has none, as it does the metal SrVO₃, and VO₂, whose ions really pair."], "caution": "Some of these results are doubtful; see the notes after them.", "values": {"electron_mass_mₑ": 3.5, "electron_masses_by_direction_mₑ": {"at 20° from [101]": 2.1, "at 10° from [011]": 4.2, "at 19° from [110]": 8.0}, "electron_density_of_states_mass_mₑ": 2.8, "effective_density_of_conduction_states_at_300_K_per_cm3": 1.2e+20, "conduction_bottom_at": "zone-boundary point k = (0.5, 0, 0)", "distance_to_the_next_conduction_band_of_its_spin_eV": 0.12, "distance_to_the_conduction_bottom_of_the_other_spin_eV": 0.01, "hole_mass_mₑ": 37, "hole_masses_by_direction_mₑ": {"at 11° from [1−10]": 19, "at 12° from [110]": 40, "at 2° from the normal to the ab plane": "over 50"}, "hole_density_of_states_mass_mₑ": 8.0, "effective_density_of_valence_states_at_300_K_per_cm3": 5.7e+20, "valence_top_at": "zone-boundary point k = (0, 0.5, −0.5)", "distance_to_the_next_valence_band_of_its_spin_eV": 1.05, "distance_to_the_valence_top_of_the_other_spin_eV": 1.07}, "structure": {"cell": {"a": 10.341, "b": 10.463, "c": 10.461, "alpha": 108.44, "beta": 105.95, "gamma": 113.5}, "sites": [["Bi", "1a", 0, 0, 0], ["Bi", "1a", 0.0115, 0.3308, 0.8562], ["Bi", "1a", 0.1686, 0.063, 0.6854], ["Bi", "1a", 0.2251, 0.387, 0.5405], ["Bi", "1a", 0.2546, 0.7393, 0.4792], ["Bi", "1a", 0.335, 0.103, 0.3966], ["Bi", "1a", 0.411, 0.8191, 0.1866], ["Bi", "1a", 0.4549, 0.1437, 0.0653], ["Bi", "1a", 0.5175, 0.4861, 0.9263], ["Bi", "1a", 0.5844, 0.848, 0.8497], ["Bi", "1a", 0.6783, 0.5384, 0.6707], ["Bi", "1a", 0.715, 0.9201, 0.5848], ["Bi", "1a", 0.7627, 0.2514, 0.457], ["Bi", "1a", 0.8078, 0.5926, 0.359], ["Bi", "1a", 0.8768, 0.9402, 0.2773], ["Bi", "1a", 0.9031, 0.3014, 0.1601], ["Bi", "1a", 0.9681, 0.6614, 0.083], ["W", "1a", 0.0783, 0.6682, 0.7689], ["W", "1a", 0.3243, 0.4261, 0.2467], ["W", "1a", 0.6215, 0.2153, 0.8178], ["O", "1a", 0.05, 0.9364, 0.2024], ["O", "1a", 0.064, 0.2517, 0.0797], ["O", "1a", 0.1554, 0.8752, 0.8316], ["O", "1a", 0.1778, 0.6722, 0.9479], ["O", "1a", 0.1985, 0.6453, 0.6787], ["O", "1a", 0.2218, 0.5031, 0.3558], ["O", "1a", 0.2881, 0.272, 0.667], ["O", "1a", 0.2765, 0.7947, 0.3016], ["O", "1a", 0.2942, 0.2906, 0.372], ["O", "1a", 0.3264, 0.5337, 0.1437], ["O", "1a", 0.3311, 0.2602, 0.1139], ["O", "1a", 0.4476, 0.0638, 0.6453], ["O", "1a", 0.3851, 0.0226, 0.2101], ["O", "1a", 0.517, 0.276, 0.9359], ["O", "1a", 0.4984, 0.8075, 0.6099], ["O", "1a", 0.5429, 0.6063, 0.7883], ["O", "1a", 0.5255, 0.5514, 0.3845], ["O", "1a", 0.5928, 0.2839, 0.5137], ["O", "1a", 0.6421, 0.4118, 0.8101], ["O", "1a", 0.66, 0.1187, 0.9462], ["O", "1a", 0.6391, 0.9975, 0.4022], ["O", "1a", 0.6779, 0.3311, 0.2518], ["O", "1a", 0.7632, 0.6424, 0.1138], ["O", "1a", 0.7763, 0.8838, 0.7923], ["O", "1a", 0.7586, 0.1486, 0.7271], ["O", "1a", 0.8167, -0.0223, 0.0711], ["O", "1a", 0.8706, 0.3852, 0.9881], ["O", "1a", 0.8921, 0.5881, 0.5779], ["O", "1a", 0.9128, 0.6739, 0.8614], ["O", "1a", 0.9896, 0.1959, 0.4033], ["O", "1a", 1.0184, 0.8951, 0.4581], ["O", "1a", 0.9463, 0.4129, 0.6941], ["O", "1a", 0.9771, 0.568, 0.2991], ["O", "1a", 0.9934, 0.1076, 0.7137]], "relaxed_in": "r²SCAN+U (U = 3 eV on W)", "starting_structure": "a calculated one from the Materials Project"}, "ground_state": {"method": "r²SCAN+U", "program": "dft", "energy_above_hull_meV_per_atom": 49, "magnetic_order": "ferromagnetic", "kind_of_order_is_decided_in_this_method": false}, "notes_on_the_results": {"notes": ["Holes, whose edge lies at the zone-boundary point k = (0, 0.5, −0.5): 18.8 mₑ at 11° from [1−10], 40.3 at 12° from [110] and 520 at 2° from the normal to the ab plane, with a harmonic mean of 37.5. Their density-of-states mass, that of one band with both spins which would hold as many carriers as all their valleys do, is 8.01 mₑ. At the edge's own wavevector, the next band of its spin lies 1.09 eV lower. Among the states within 0.1 eV of the edge, that vertical distance falls to about 1.05 eV. The other spin's edge lies about 1.07 eV lower.", "HSE06 puts the valence top at zone-boundary point k = (0, 0.5, 0), so the holes' masses may differ from these.", "The remaining notes are on the crystal's structure and ground state.", "The crystal's relaxation moved far from the starting structure.", "The magnetic order is undecided, since the lowest states are too close to rank with confidence. The spins lie 10.3 Å or more apart and hardly couple, so they would be paramagnetic at all but the lowest temperatures.", "The ground state's band edges weren't searched for again with spin–orbit coupling, so its gap with that may be too wide."], "on_the_method": {"known_error": "We have no test on magnets or on bands as narrow as its electrons' and holes', whose masses depend strongly on the functional and the U, and whose real carriers often hop as small polarons."}}, "run_times": {"this_property": ["r²SCAN+U single point with band energies, 6 runs (54 atoms, 4×4×4 k-mesh, spin-polarised): from 2.9 min (bands at 1 k-point) to 17 min (bands at 320 k-points) on 16 vCPUs (AMD EPYC), summing to 57 min.", "BoltzTraP2, band interpolation and Boltzmann transport (54 atoms, 7 bands, 428 irreducible k-points): 3 s on 4 vCPUs (AMD EPYC).", "Together these used 15 vCPU-hours."]}}